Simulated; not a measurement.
{"formula": "NaBaIrH6", "space_group": "F-43m", "property": "Seebeck coefficient against doping and temperature", "of": {"carriers": "holes"}, "method": {"name": "Boltzmann equation at a constant relaxation time, on HSE06's bands with spin–orbit coupling, as our own script fitted them to its levels and r²SCAN's", "program": "The DFT code and BoltzTraP2 26.3.1", "known_error": "In our only tests with gaps over 1 eV in r²SCAN, on three oxides and TiCoSb, whose gaps reach 2.2 eV, it fell short of all 14 measured coefficients, typically by a third."}, "notes": ["BoltzTraP2 interpolated the bands from 62 k-points that symmetry leaves distinct, and misses further points near the edges by about 1 meV.", "Each mass is that of one parabolic band with as many holes and the same conductivity or Seebeck coefficient.", "While one sign of carrier conducts, the coefficient depends on how the relaxation time changes with energy, and not on its length. The second set of values has scattering in proportion to the density of states, which in doped crystals missed measurements by more, nearly always falling short, and sometimes had the wrong sign.", "Doping only moves the Fermi level in the static crystal's bands, which is crude at 10²¹ per cm³. Phonon drag and polarons are left out, and whether the crystal can be so doped or so heated isn't calculated.", "The remaining notes are on the crystal's structure and ground state.", "The gap in r²SCAN is typically 20 to 30% too narrow, by our tests.", "With spin–orbit coupling a gap in r²SCAN is usually too narrow, so it needn't be nearer the real one than the gap without."], "caution": "Some of these results are doubtful; see the notes after them.", "values": {"net_doping_per_cm3": [1e+18, 1e+19, 1e+20, 1e+21], "seebeck_coefficient_microvolt_per_K": {"300 K": [810, 612, 414, 215], "600 K": [830, 632, 433, 231], "900 K": [837, 639, 440, 238]}, "seebeck_coefficient_with_scattering_by_density_of_states_microvolt_per_K": {"300 K": [730, 532, 334, 140], "600 K": [794, 596, 397, 196], "900 K": [816, 618, 420, 219]}, "conductivity_over_relaxation_time_1e18_per_ohm_m_s": {"300 K": [0.00087, 0.0087, 0.086, 0.78], "600 K": [0.00042, 0.0042, 0.042, 0.39], "900 K": [0.00028, 0.0028, 0.027, 0.26]}, "fermi_level_below_the_valence_band_top_eV": {"300 K": [-0.2, -0.14, -0.08, -0.01], "600 K": [-0.44, -0.32, -0.2, -0.08], "900 K": [-0.69, -0.52, -0.34, -0.15]}, "conductivity_mass_in_electron_masses": {"300 K": [32, 32, 33, 36], "600 K": [67, 67, 68, 72], "900 K": [100, 100, 100, 110]}, "seebeck_mass_in_electron_masses": {"300 K": [12, 12, 12, 11], "600 K": [6.8, 6.8, 6.7, 6.2], "900 K": [4.8, 4.8, 4.7, 4.4]}, "highest_power_factor_over_relaxation_time_1e10_W_per_m_K2_s": {"300 K": 3.6, "600 K": 2.1, "900 K": 1.5}, "doping_at_that_power_factor_per_cm3": {"300 K": 1e+21, "600 K": 1e+21, "900 K": 1e+21}, "seebeck_coefficient_at_that_power_factor_microvolt_per_K": {"300 K": 215, "600 K": 231, "900 K": 238}, "gap_of_these_bands_eV": 4.18}, "structure": {"cell": {"a": 7.789}, "sites": [["Na", "4a", 0, 0, 0], ["Ba", "4b", 0.5, 0.5, 0.5], ["Ir", "4c", 0.25, 0.25, 0.25], ["H", "24g", 0.0351, 0.25, 0.25]], "relaxed_in": "r²SCAN", "starting_structure": "a calculated one from the Materials Project"}, "ground_state": {"method": "r²SCAN", "program": "dft", "energy_above_hull_meV_per_atom": 0, "magnetic_order": "none"}, "notes_on_the_results": {"notes": ["The holes are so heavy that they may hop rather than move in bands, which the calculation assumes.", "The bands are r²SCAN's, corrected by a fit to HSE06's own levels at 56 k-points. Near the edges the fit misses a point that is left out of it by about 1 meV, on average.", "The bands have a gap of 4.18 eV, against a gap of 3.24 eV in r²SCAN with spin–orbit coupling.", "Within 0.3 eV of their top, the valence bands have maxima at Γ (one valley) and at W (one valley, in one spin–orbit branch, 0.06 eV lower). Valleys with a barrier of under 15 meV between them count as one. Where the coupling parts the spins, a valley that is named for a point may lie beside it.", "The highest power factor is sought among the dopings of 10¹⁷ to 10²¹ per cm³ that give the coefficient the carriers' own sign, and leave the Fermi level within 0.5 eV of the gap. At 300, 600 and 900 K it is still rising at one of those limits."]}, "run_times": {"this_property": ["r²SCAN+SOC single point with band energies, 3 runs (9 atoms, 4×4×4 k-mesh): from 9 s (bands at 8 k-points) to 13 s (bands at 20 k-points) on 4 vCPUs (AMD EPYC), summing to 34 s.", "r²SCAN+SOC single point with band energies (9 atoms, 4×4×4 k-mesh, bands at 63 k-points): 9 s on 16 vCPUs (AMD EPYC).", "Gaussian-process model of a hybrid's correction to the bands, 3 runs: 1 to 2 s each on 4 vCPUs (AMD EPYC), summing to 4 s.", "HSE06+SOC single point with band energies, 2 runs (9 atoms, 4×4×4 k-mesh, light settings): 48 s (bands at 20 k-points) and 49 s (bands at 28 k-points) on 16 vCPUs (AMD EPYC).", "BoltzTraP2, band interpolation and Boltzmann transport (9 atoms, 12 bands, 62 irreducible k-points): 10 s on 4 vCPUs (AMD EPYC).", "BoltzTraP2, band interpolation and search for valleys (9 atoms, 12 bands, 62 irreducible k-points): 3 s on 4 vCPUs (AMD EPYC).", "Together these used 32 vCPU-minutes."]}}